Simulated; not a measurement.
{"formula": "Pt5InSb", "space_group": "P4/mmm", "property": "band gap", "method": {"name": "HSE06, without phonons or spin–orbit coupling, but for the values that name the coupling", "program": "dft", "known_error": "In our tests HSE06 closed several narrow gaps, of up to 0.3 eV, and an optical one of 0.75 eV. A zero can also be false where the real crystal has a lower symmetry."}, "values": {"band_gap_eV": 0.0, "band_gap_with_spin_orbit_eV": 0.0}, "structure": {"cell": {"a": 4.032, "c": 7.534}, "sites": [["Pt", "1a", 0, 0, 0], ["Pt", "4i", 0, 0.5, 0.2654], ["In", "1c", 0.5, 0.5, 0], ["Sb", "1b", 0, 0, 0.5]], "relaxed_in": "r²SCAN", "starting_structure": "a calculated one from the Open Quantum Materials Database"}, "ground_state": {"method": "r²SCAN", "program": "dft", "energy_above_hull_meV_per_atom": 0, "band_gap_eV": 0.0, "band_gap_with_spin_orbit_eV": 0.0, "magnetic_order": "none"}, "notes_on_the_results": {"notes": ["When HSE06 is made self-consistent with spin–orbit coupling, there is still no gap."]}, "run_times": {"this_property": ["HSE06 single point with band energies (7 atoms, 128 k-points, bands at 9 k-points): 1.9 min on 16 vCPUs (AMD EPYC).", "r²SCAN+SOC single point with band energies (7 atoms, 192 k-points, with a search for the band edges over many further k-points): 16 s on 16 vCPUs (AMD EPYC).", "HSE06+SOC single point with band energies (7 atoms, 128 k-points, bands at 5 k-points): 6.9 min on 16 vCPUs (AMD EPYC).", "Together these used 2.4 vCPU-hours."]}}